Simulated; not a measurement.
{"formula": "K6OCl4", "space_group": "R-3c", "property": "Bader charges", "method": {"name": "r²SCAN+rVV10, with Bader's analysis of the density", "program": "our DFT code", "known_error": "In our tests on over 100 crystals, our DFT code's and VASP's mean charges of an element differed by 0.01 e in the median, and by about 0.3 e at most, in perchlorates, where our DFT code's match a calculation with all the electrons."}, "notes": ["A Bader charge is not an oxidation state: in a salt it's usually smaller, and in an alloy it also counts how the atoms share the space.", "Our own script averages the atoms' charges, and gives any maximum of the density on a bond between two like atoms of a non-metal or metalloid to those atoms.", "The remaining notes are on the crystal's structure and ground state.", "The gap in r²SCAN+rVV10 is typically 20 to 30% too narrow, by our tests."], "values": {"mean_charges_e": {"K": 0.82, "O": -1.5, "Cl": -0.85}, "mean_basin_volumes_Å3": {"K": 21.3, "O": 18.6, "Cl": 38.8}}, "structure": {"cell": {"a": 11.897, "c": 15.037}, "sites": [["K", "36f", 0.0262, 0.1843, 0.4011], ["O", "6b", 0, 0, 0], ["Cl", "6a", 0, 0, 0.25], ["Cl", "18e", 0.3705, 0, 0.25]], "relaxed_in": "r²SCAN+rVV10", "starting_structure": "a calculated one from the Alexandria database"}, "ground_state": {"method": "r²SCAN+rVV10", "program": "our DFT code", "energy_above_hull_meV_per_atom": 5, "magnetic_order": "none"}, "run_times": {"this_property": ["Our DFT code, r²SCAN+rVV10 single point with Bader charges (22 atoms, 80 k-points): 9 s on 16 vCPUs (AMD EPYC)."]}}